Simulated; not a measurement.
{"formula": "Sc2Pd2Ga3", "space_group": "C2/m", "property": "electric field gradients and quadrupole couplings", "method": {"name": "r²SCAN", "program": "our DFT code", "known_error": "In our tests on 74 crystals, 83 quadrupole couplings of various elements lay typically 10% from the measured ones, and within 25% four times in five, though small ones can be far off."}, "notes": ["The gradients are for atoms at rest. Vzz is the tensor's principal value of largest size. A coupling is the size of eQVzz/h, for the isotope's tabulated quadrupole moment Q (Stone, IAEA, INDC(NDS)-0833, 2021). A site's number counts its element's sites in the structure's order.", "The gradient at Pd is what is left of large parts that cancel. In our repeats of gradients over 0.3 × 10²¹ V/m² that passed our other checks, our DFT code's and VASP's sizes differed by over a quarter at 3 of 36 sites of Pd and 12 of 55 of Pt."], "caution": "Some of these results are doubtful; see the notes after them.", "structure": {"cell": {"a": 9.628, "b": 4.229, "c": 6.381, "beta": 112.53}, "sites": [["Sc", "4i", 0.3477, 0, 0.2246], ["Pd", "4i", 0.3628, 0, 0.7846], ["Ga", "2a", 0, 0, 0], ["Ga", "4i", 0.1139, 0, 0.4462]], "relaxed_in": "r²SCAN", "starting_structure": "a calculated one from the Alexandria database"}, "values": {"sites": {"Sc": {"Vzz_1e21_V_per_m2": -1.2, "asymmetry": 0.4, "isotope": "45Sc", "quadrupole_coupling_size_MHz": 6.39, "highest_NQR_line_MHz": 1.35}, "Pd": {"Vzz_1e21_V_per_m2": 3.21, "asymmetry": 0.54, "isotope": "105Pd", "quadrupole_coupling_size_MHz": 51.3, "highest_NQR_line_MHz": 14.6}, "Ga1": {"Vzz_1e21_V_per_m2": 6.95, "asymmetry": 0.85, "Vzz_axis": "at 82° to its shortest bond (to Pd)", "isotope": "69Ga", "quadrupole_coupling_size_MHz": 28.7, "highest_NQR_line_MHz": 16.0}, "Ga2": {"Vzz_1e21_V_per_m2": 3.25, "asymmetry": 0.21, "Vzz_axis": "towards a neighbouring Ga", "isotope": "69Ga", "quadrupole_coupling_size_MHz": 13.5, "highest_NQR_line_MHz": 6.78}}}, "ground_state": {"method": "r²SCAN", "program": "our DFT code", "energy_above_hull_meV_per_atom": 60, "magnetic_order": "none"}, "notes_on_the_results": {"notes": ["By Löwdin's projections, Ga1's p orbital along the axis of Vzz holds 0.78 electrons, and the two across it 0.91 each on average; Ga2's p orbital along the axis of Vzz holds 0.74 electrons, and the two across it 0.87 each on average. These counts move charge from anions to cations, so they compare only between sites with like neighbours, and to about 0.03 electron. In our tests an imbalance of under 0.2 electron followed the gradient poorly.", "At Sc and Pd, a coarser mesh of k-points may change the gradient by up to a quarter, or by 0.04 × 10²¹ V/m² where it is small.", "Where the asymmetry is near 1, Vzz's sign and axis say little."]}, "run_times": {"this_property": ["Our DFT code, r²SCAN single point with electric field gradients, 2 runs (7 atoms): 18 s (1,470 k-points) and 32 s (3,159 k-points) on 16 vCPUs (AMD EPYC).", "Our DFT code, r²SCAN single point (7 atoms, 800 k-points): 14 s on 16 vCPUs (AMD EPYC).", "Together these used 17 vCPU-minutes."]}}